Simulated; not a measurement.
{"formula": "Ca2LaAgSe4", "space_group": "P2/m", "property": "electronic permittivity and Born charges", "method": {"name": "HSE06 perturbation theory, with the ions held, on the structure from r²SCAN+rVV10", "program": "dft", "known_error": "In our tests of HSE06 on 19 crystals without moments, the electronic permittivity was typically 2% from the measured one, and at worst 35% too low."}, "notes": ["The indices and the reflectance, at normal incidence, hold well below the gap and above the vibrations, and the polarisability is by Clausius and Mossotti's relation. A single permittivity is a mean over directions, and the single index and the reflectance follow from the mean electronic permittivity. The principal indices are listed lowest first, and the birefringence is their spread.", "Tensors have x along a and y in the plane of a and b, and a Born tensor is that of the atom at its site's listed position, with a row for each direction of the field. An element's sites are numbered in the structure's order.", "The structure's stability wasn't tested in HSE06.", "The remaining notes are on the crystal's structure and ground state.", "r²SCAN+rVV10 puts Cu's and Ag's filled d levels too high, so such a compound's gap is typically 0.6 to 1.1 eV too narrow, and can close."], "caution": "Some of these results are doubtful; see the notes after them.", "values": {"electronic_permittivity": 6.0, "refractive_index": 2.45, "principal_refractive_indices": [2.426, 2.454, 2.467], "birefringence": 0.041, "reflectance_below_the_gap": 0.177, "electronic_polarisability_Å3_per_formula_unit": 31.1, "electronic_permittivity_tensor": [[5.98, 0, -0.1], [0, 6.02, 0], [-0.1, 0, 6.0]], "born_charges_e": [{"site": "Ag", "mean": 1.48, "tensor": [[1.45, 0, 0.14], [0, 1.61, 0], [0.11, 0, 1.38]]}, {"site": "Ca1", "mean": 2.6, "tensor": [[2.69, 0, -0.06], [0, 2.34, 0], [-0.06, 0, 2.76]]}, {"site": "Ca2", "mean": 2.26, "tensor": [[1.86, 0, -0.06], [0, 2.32, 0], [0.02, 0, 2.59]]}, {"site": "La", "mean": 4.02, "tensor": [[4.05, 0, -0.46], [0, 4.2, 0], [-0.43, 0, 3.8]]}, {"site": "Se1", "mean": -2.58, "tensor": [[-2.18, 0, -0.31], [0, -2.95, 0], [-0.29, 0, -2.6]]}, {"site": "Se2", "mean": -2.6, "tensor": [[-2.84, 0, 0.53], [0, -2.29, 0], [0.48, 0, -2.66]]}]}, "structure": {"cell": {"a": 7.123, "b": 4.244, "c": 7.33, "beta": 109.55}, "sites": [["Ag", "1a", 0, 0, 0], ["Ca", "1f", 0, 0.5, 0.5], ["Ca", "1g", 0.5, 0, 0.5], ["La", "1e", 0.5, 0.5, 0], ["Se", "2m", 0.2476, 0, 0.744], ["Se", "2n", 0.2478, 0.5, 0.251]], "relaxed_in": "r²SCAN+rVV10", "starting_structure": "a calculated one from the Alexandria database"}, "ground_state": {"method": "r²SCAN+rVV10", "program": "dft", "energy_above_hull_meV_per_atom": 77, "magnetic_order": "none"}, "notes_on_the_results": {"notes": ["Those differ slightly, which adds to the error of any difference between the runs, and can by itself fail a check.", "The field's k-mesh was a little too coarse. So HSE06's response is corrected by two thirds of the change that r²SCAN shows from that mesh to a converged one, since HSE06's electronic permittivity changed by about that share in our tests. Uncorrected, the mean electronic permittivity is 5.86.", "Where the gap without exact exchange is narrow or closed, as it is here, HSE06's electronic permittivity can be far off."]}, "run_times": {"this_property": ["HSE06 single point (8 atoms, 24 k-points): 9 s on 16 vCPUs (Intel Xeon).", "HSE06 DFPT permittivity and Born charges with their ground state (8 atoms, 24 k-points): 9.3 min on 16 vCPUs (Intel Xeon).", "r²SCAN DFPT permittivity and Born charges with their ground state (8 atoms, 24 k-points): 4.4 min on 4 vCPUs (Intel Xeon).", "r²SCAN DFPT permittivity and Born charges with their ground state (8 atoms, 80 k-points, further k-points of its own for the field's response): 87 s on 16 vCPUs (Intel Xeon).", "Together these used 3.2 vCPU-hours."]}}